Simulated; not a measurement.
{"formula": "TiCo6Ge6", "space_group": "P6/mmm", "property": "plasma frequency and Fermi velocity", "method": {"name": "r²SCAN", "program": "The DFT code and BoltzTraP2 26.3.1", "known_error": "In our tests on 28 metals, its plasma frequencies missed the measured ones by 13% in the median and were mostly too high, most of all in the magnets Fe and FeSn, at 1.7 and 2.6 times the measured."}, "notes": ["BoltzTraP2 interpolated the bands from 350 irreducible k-points. The sums over the Fermi surface are at 300 K, without spin–orbit coupling. The plasma frequency is Drude's, unscreened. All electrons are taken to have one mean free path λ, which isn't calculated. Correlations that make electrons heavier are left out.", "These are the figures of the magnetic order that is given, and can change much with that order.", "The remaining notes are on the crystal's structure and ground state.", "r²SCAN puts the magnetic metals Cr, Fe and Co too low in energy beside many of their compounds, so one that has been made can seem unstable, most of all where that element is among its competing phases.", "r²SCAN can give a metal moments that are too large, or that the real one lacks, and can choose the wrong order."], "caution": "The crystal's structure or ground state is in some doubt; see the notes after the results.", "structure": {"cell": {"a": 4.973, "c": 7.639}, "sites": [["Ti", "1a", 0, 0, 0], ["Co", "6i", 0.5, 0, 0.2489], ["Ge", "2c", "1/3", "2/3", 0], ["Ge", "2d", "1/3", "2/3", 0.5], ["Ge", "2e", 0, 0, 0.335]], "relaxed_in": "r²SCAN", "starting_structure": "a calculated one from the Materials Project"}, "values": {"plasma_frequency_eV": 2.63, "rms_fermi_velocity_1e5_m_per_s": 2.9, "resistivity_times_mean_free_path_1e-16_ohm_m2": 22.9, "lowest_plasma_frequency_eV": 1.78, "highest_plasma_frequency_eV": 3.8, "resistivity_times_mean_free_path_along_best_axis_1e-16_ohm_m2": 11.6, "resistivity_times_mean_free_path_along_worst_axis_1e-16_ohm_m2": 44.7}, "ground_state": {"method": "r²SCAN", "program": "dft", "energy_above_hull_meV_per_atom": 76, "magnetic_order": "antiferromagnetic", "kind_of_order_is_decided_in_this_method": false}, "notes_on_the_results": {"notes": ["The plasma frequency is 1.78 eV in the ab plane and 3.80 along c, with a root mean square of 2.63. On their own k-mesh, these sums have 0.40 states per eV and atom at the Fermi level.", "The resistivity times λ is 44.7 × 10⁻¹⁶ Ω m² in the ab plane and 11.6 along c, with a harmonic mean of 22.9.", "The remaining notes are on the crystal's structure and ground state.", "The magnetic order is undecided, since the lowest states are too close to rank with confidence."]}, "run_times": {"this_property": ["r²SCAN single point with band energies, 11 runs (26 atoms, 400 k-points, spin-polarised): from 36 s (bands at 28 k-points) to 93 s (bands at 175 k-points) on 16 vCPUs (AMD EPYC), summing to 13 min.", "BoltzTraP2, band interpolation and Boltzmann transport, 4 runs (26 atoms, 28 bands): from 7 s (63 irreducible k-points) to 11 s (350 irreducible k-points) on 4 vCPUs (AMD EPYC), summing to 40 s.", "Together these used 3.6 vCPU-hours."]}}